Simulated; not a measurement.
{"material": "amorphous Sn₇₃Zn₂₀W₇ oxide", "family": "amorphous oxide semiconductors", "design": {"base": "Sn", "second": "W", "second_percent": 7, "third": "Zn", "third_percent": 20, "fourth": null, "fourth_percent": 0}, "nominal_atomic_percent": {"O": 65.16, "Sn": 25.44, "W": 2.44, "Zn": 6.97}, "method": "One cell of this glass, which learned potentials quenched from the melt and DFT then relaxed. One cell's values scatter about the glass's. Springs kept the hot anions from pairing. So fast a quench leaves more disorder than a real glass has, and the composition may really crystallise or unmix. VASP then calculated the cells in r²SCAN+rVV10 at one k-point, without spin. A cell counts as relaxed if no force is over 0.15 eV/Å. A learned potential proposes how the ions follow a strain or a field, and directions in which it slides are pinned. That can leave one cell's modulus a fifth too high. The moduli are Voigt's averages, an upper bound. Neighbours are counted within 1.32 times the cation's usual distance to its three nearest anions, and their means are over the cations. The mean bond length averages each kind of bond's median. The formation energy is from the elements' crystals and molecules, whose runs had their own cutoff and k-meshes, with no correction. The electrons' responses are plain r²SCAN's. The spectrum is of independent electrons on a finer mesh, with the empty bands raised by HSE06's shift. Tauc's line is fitted where α is 30,000 to 200,000 per cm, and no gap is given where it ends well below the cells' lowest transitions. The index is at 633 nm, from ε∞ in a finite field, with that spectrum's dispersion.", "check_against_measurements": {"summary": "Against measurements on dense films and bulk glasses of oxides and oxynitrides, this method's mean error, and its root-mean-square error in a change, were: density 1% low and 5% (45 cases); Young's modulus 18% low and 21% (29 cases); index 1% high and 3% (34 cases); dielectric constant κ 3% low and 37% (76 cases); Tauc gap 13% low and 23% (31 cases, and 1 with no value). Over amorphous materials of all sorts, they were 1% high and 2% for 50 bond lengths, and 1% high and 13% for 53 coordination numbers. No formation energy or thermal conductivity was compared.", "properties": {"density": {"bar": "met", "least_change_taken_as_resolved": "12%"}, "Young's modulus": {"bar": "missed, with an error in a change of 21% (23% among films), against a bar of 11% and 64% for predicting no change", "least_change_taken_as_resolved": "26%"}, "refractive index": {"bar": "missed, with an error in a change of 4.1% among films, against a bar of 3.5% and 19% for predicting no change", "least_change_taken_as_resolved": "7%"}, "dielectric constant κ": {"bar": "missed, with an error in a change of 37% (45% among films), against a bar of 15% and 90% for predicting no change", "least_change_taken_as_resolved": "57%"}, "mean bond length": {"bar": "missed, with an error in a change of 2.7% among films, against a bar of 2% and 22% for predicting no change", "least_change_taken_as_resolved": "4%"}, "mean coordination number": {"bar": "missed, with an error in a change of 13% (15% among films), against a bar of 10% and 69% for predicting no change", "least_change_taken_as_resolved": "17%"}}}, "atoms_in_the_cell": {"O": 65, "Sn": 26, "W": 2, "Zn": 7}, "density_g_per_cm3": 6.508, "youngs_modulus_gpa": 106.092, "mean_coordination": 5.486, "mean_bond_length_angstrom": 2.038, "formation_energy_ev_per_atom": -1.756, "bulk_modulus_gpa": 102.387, "shear_modulus_gpa": 39.965, "failures": [], "structure_from_the_learned_potential": {"cubic_cell_side_angstrom": 10.843, "positions_angstrom": {"O": [[2.838, 0.08, 0.739], [7.466, 3.96, 10.029], [5.214, 5.868, 8.653], [0.087, 9.484, 1.985], [3.137, 9.311, 6.117], [2.172, 10.727, 3.652], [10.801, 10.537, 10.327], [6.93, 4.925, 6.319], [4.987, 10.724, 4.259], [3.671, 1.294, 6.432], [3.529, 8.492, 9.024], [4.959, 3.352, 0.526], [0.242, 2.482, 8.008], [5.767, 0.0, 1.367], [0.786, 8.344, 5.812], [5.053, 3.369, 7.831], [10.501, 5.552, 8.487], [9.002, 0.526, 8.469], [5.783, 8.019, 10.453], [5.0, 5.169, 3.179], [3.969, 8.599, 1.498], [2.018, 2.493, 4.876], [7.277, 1.33, 3.553], [8.541, 1.75, 0.843], [9.998, 3.605, 10.205], [0.088, 5.562, 0.595], [3.889, 2.089, 2.434], [8.196, 0.717, 5.832], [5.681, 10.523, 7.313], [7.026, 9.278, 4.914], [6.806, 6.526, 4.549], [2.282, 3.773, 7.479], [2.521, 5.627, 9.446], [8.314, 8.713, 7.804], [3.997, 5.959, 1.061], [6.604, 7.686, 2.193], [5.345, 2.944, 4.791], [9.52, 7.594, 10.637], [7.453, 4.268, 3.545], [4.306, 5.259, 5.76], [8.311, 9.99, 10.687], [0.333, 8.356, 8.427], [9.892, 3.142, 5.208], [5.827, 7.833, 6.8], [0.261, 0.718, 6.11], [1.812, 4.094, 2.416], [9.607, 9.73, 4.576], [1.656, 8.152, 0.372], [1.824, 0.155, 8.296], [3.672, 1.368, 9.638], [8.128, 9.887, 2.366], [2.488, 6.854, 7.015], [0.489, 1.503, 1.138], [10.122, 3.875, 2.747], [8.134, 2.895, 7.855], [7.883, 6.078, 8.509], [4.196, 7.764, 4.37], [1.701, 7.711, 3.039], [1.142, 5.651, 5.049], [9.381, 6.682, 5.849], [9.698, 7.036, 2.941], [7.95, 5.494, 1.065], [6.301, 1.312, 9.614], [1.77, 3.024, 10.409], [9.755, 0.963, 3.264]], "Sn": [[6.683, 4.43, 8.262], [1.797, 1.762, 6.877], [8.206, 2.016, 9.751], [4.718, 7.11, 2.568], [5.061, 9.35, 5.652], [0.07, 7.444, 1.371], [7.65, 7.021, 6.617], [9.727, 0.163, 1.262], [4.644, 1.36, 0.613], [4.946, 1.392, 8.092], [9.604, 9.246, 9.292], [3.327, 7.246, 10.563], [0.961, 4.187, 8.986], [2.054, 8.989, 7.72], [1.621, 0.905, 10.233], [2.308, 7.35, 5.003], [6.714, 9.251, 0.824], [7.91, 6.225, 2.919], [8.709, 2.704, 3.55], [9.54, 1.837, 6.824], [0.806, 3.954, 4.189], [9.16, 5.586, 10.125], [2.226, 9.501, 2.033], [3.595, 5.27, 7.705], [3.657, 1.302, 4.218], [0.377, 3.526, 1.065]], "W": [[5.736, 4.648, 4.851], [8.032, 10.548, 4.113]], "Zn": [[0.386, 0.03, 4.323], [10.18, 7.912, 4.598], [7.586, 10.443, 7.383], [3.671, 4.032, 1.853], [0.078, 6.812, 7.086], [5.504, 7.955, 8.644], [6.462, 4.35, 0.788]]}}, "structure_relaxed_by_dft": {"cubic_cell_side_angstrom": 10.811, "positions_angstrom": {"O": [[2.851, 0.028, 0.776], [7.011, 3.619, 9.937], [5.387, 5.574, 8.82], [0.15, 9.333, 2.148], [3.035, 9.478, 6.093], [2.176, 10.65, 3.694], [0.113, 10.323, 10.486], [6.865, 5.099, 6.162], [4.996, 10.604, 4.252], [3.689, 1.277, 6.442], [3.434, 8.665, 8.981], [4.65, 3.368, 0.581], [0.329, 2.794, 7.786], [5.948, 0.281, 1.198], [0.75, 8.187, 5.578], [5.335, 3.172, 7.451], [10.638, 5.625, 8.492], [9.292, 0.607, 8.606], [5.651, 8.313, 10.313], [4.491, 5.087, 3.291], [4.138, 8.624, 1.709], [2.029, 2.524, 4.912], [7.189, 1.249, 3.758], [8.563, 1.739, 1.045], [9.793, 3.582, 10.205], [0.214, 5.497, 0.501], [3.743, 2.006, 2.546], [8.165, 0.62, 6.009], [5.548, 10.345, 7.298], [6.964, 9.085, 5.047], [6.461, 6.377, 4.03], [2.626, 3.797, 7.637], [2.689, 5.81, 9.474], [8.084, 8.784, 8.07], [4.467, 6.067, 0.926], [6.725, 7.644, 1.962], [5.241, 2.899, 4.683], [9.676, 7.607, 10.608], [7.302, 4.163, 3.383], [4.26, 5.255, 5.785], [8.376, 9.97, 10.809], [0.197, 8.457, 8.177], [9.735, 3.016, 5.041], [5.606, 7.695, 6.933], [0.353, 0.715, 6.144], [1.659, 4.036, 2.443], [9.542, 9.653, 4.716], [1.844, 8.131, 0.441], [1.775, 0.263, 8.317], [3.783, 1.3, 9.633], [8.044, 9.837, 2.521], [2.515, 6.912, 6.974], [0.486, 1.473, 1.145], [9.937, 3.888, 2.632], [8.351, 2.945, 7.843], [7.985, 5.944, 8.491], [4.081, 7.727, 4.4], [1.786, 7.433, 2.938], [1.001, 5.463, 5.136], [9.124, 6.801, 5.873], [9.662, 6.855, 2.841], [7.833, 5.459, 0.708], [6.664, 0.95, 9.151], [1.691, 2.996, 10.349], [9.718, 0.869, 3.323]], "Sn": [[6.847, 4.271, 8.055], [1.861, 1.869, 6.889], [8.27, 2.069, 9.831], [4.918, 7.037, 2.694], [4.936, 9.199, 5.624], [0.23, 7.344, 1.382], [7.529, 7.163, 6.89], [9.754, 0.05, 1.402], [4.47, 1.409, 0.76], [4.994, 1.365, 8.062], [9.626, 9.31, 9.332], [3.616, 7.448, 10.565], [1.209, 4.333, 8.949], [1.987, 9.03, 7.642], [1.623, 0.858, 10.243], [2.235, 7.059, 4.925], [6.683, 9.336, 0.897], [7.888, 6.004, 2.6], [8.536, 2.561, 3.175], [9.601, 1.839, 6.769], [0.63, 3.8, 4.18], [9.26, 5.644, 10.065], [2.304, 9.402, 2.131], [3.757, 5.479, 7.728], [3.671, 1.245, 4.332], [0.297, 3.477, 1.022]], "W": [[5.629, 4.613, 4.757], [7.948, 10.438, 4.294]], "Zn": [[0.403, 10.685, 4.422], [9.999, 7.811, 4.474], [7.532, 10.641, 7.699], [3.534, 3.938, 2.028], [10.779, 6.791, 6.95], [5.395, 8.857, 8.561], [5.77, 4.837, 0.008]]}}, "run_times": ["melt and quench on the learned potential PET-MAD-S 1.6 (with VASP's single points, to correct its pressure), 6 runs (100 to 101 atoms): 2,964 to 6,046 s each on 16 vCPUs (AMD EPYC).", "r²SCAN+rVV10 relaxation in VASP, 6 runs (100 to 101 atoms): 702 to 5,874 s each on 16 vCPUs (AMD EPYC, Intel Xeon).", "r²SCAN response to a field in VASP, 4 runs (100 to 101 atoms): 2,558 to 3,570 s each on 16 vCPUs (AMD EPYC, Intel Xeon).", "r²SCAN+rVV10 force constants in VASP, 4 runs (100 to 101 atoms): 1,111 to 2,173 s each on 16 vCPUs (AMD EPYC, Intel Xeon).", "r²SCAN+rVV10 elastic constants in VASP, 6 runs (100 to 101 atoms): 2,099 to 4,628 s each on 16 vCPUs (AMD EPYC, Intel Xeon).", "HSE06 levels in VASP, 4 runs (100 to 101 atoms): 200 to 396 s each on 16 vCPUs (AMD EPYC, Intel Xeon).", "r²SCAN optical spectrum in VASP, 4 runs (100 to 101 atoms): 1,519 to 2,283 s each on 16 vCPUs (AMD EPYC)."]}